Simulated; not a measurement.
{"what": "Modifying a surface, as before an etch: added HF, on AlN(10-10), with one NH₂ on each top Al and one H on each top N", "coverage": "8 HF molecules in the cell, which is 8.6 per nm², or 4/3 for each (1×1) cell of the unreconstructed face", "series": "The coverage changes, through 1, 2, 4, 6 and 8 in the cell.", "method": "Plane-wave PAW DFT in our DFT code, with a smooth cutoff centred on 570 eV, a Γ-centred 2×2 mesh, a dipole correction, and Gaussian smearing of 0.02 eV, extrapolated to zero. Slabs and gases were relaxed in r²SCAN+rVV10. RPBE, rev-vdW-DF2 and HSE06 are single points on the r²SCAN+rVV10 structures and lattice, and of those only rev-vdW-DF2 has dispersion. The cell keeps the untreated lattice, so a modified layer can be strained. Energies have no zero-point, thermal or spin–orbit terms, and none is a barrier. Each slab's energy had a search for lower electronic states, spin-polarised ones included (a lighter one in HSE06). Each gas is the lowest of a few shapes, in each functional's own lowest spin, which needn't be the measured ground state.", "starting_surface": "Al₄₈H₃₆N₆₀, over 92.6 Å². The slab was cut from the bulk crystal, with 4 bilayers and the same ending on its back. That and the lowest 2 bilayers are held. The best arrangements from annealing with the learned potential PET-MAD-S were at most 0.01 eV lower in DFT.", "search": "Basin hopping with short anneals, on the learned potentials PET-MAD-XS and PET-MAD-S (1.6), which have no spin, tried 16,688 structures, with the added atoms on the surface, in its bonds and beneath it. From the lowest, 200 more were tried on another learned potential. The lowest structures on like materials, at a neighbouring coverage (after a further search) and with other added elements were also tried here, first on a learned potential. The surface's own atoms could move, but none was added or lost. A structure didn't count if a molecule had come off (but for a hydride that hydrogen bonds hold), if two like added atoms had bonded, if one lay among the held atoms, or if it stood over 6 Å above the starting top. DFT calculated 20 of them and relaxed 10, with PET-MAD-S choosing the optimiser's steps. The lowest in this cell needn't be the real surface's form, nor one that it can reach.", "known_errors": "This surface's values haven't been checked against measurements. On elemental metals, r²SCAN+rVV10 overbound 14 measured adatoms by a mean 12% of their bonds (0.41 eV), and RPBE erred by 5%. Against nine measured enthalpies of reactions among main-group gases, the bare electronic energies were off by a mean 2% (0.16 eV) in r²SCAN+rVV10, 8% in RPBE, 5% in rev-vdW-DF2 and 2% in HSE06. Against four of tungsten's fluorides, which also lack spin–orbit coupling, r²SCAN+rVV10 overbound by a mean 7% (0.9 eV). Removal energies haven't been checked against measurements, and aren't etch rates. They can jump by several eV between coverages, with how well the hole heals. Of about 1,600 whose remaining atoms another calculation also reached, a fifth were over 10% lower with the rest in its lowest known form. RPBE's removal energies can be far below the others'. In one test each on Si, TiN and HfO₂, relaxing the slabs in RPBE at its own volume raised them by 1, 5 and 19% (up to 0.65 eV), which closed under a fifth of that difference. A second search, twice as hard and from another seed, ended over 0.05 eV a cell above or below the first in 3 of 78 plain overlayers, and in 33 of 76 rebuilt layers. Those 33 differed by a median 3% of the mean reaction energy (0.04 eV), and four by over 10%. On the same structures and one k-point, VASP differed from our DFT code by a mean 0.7% in both 173 reaction energies (0.01 eV) and 100 removal energies (0.03 eV). Lower structures can still have been missed. A rebuilt layer's shift of levels depends on the structure that its search ended in, which all the methods share. In 76 such layers a second search moved it by a mean 22% (0.24 eV) in r²SCAN+rVV10, and by up to 2 eV, with a change of sign. It moved 78 plain overlayers' shifts by a mean 4%, and seven of those by 0.05 to 0.5 eV.", "lowest_structure_in_r²SCAN+rVV10": "Back bonds broken in the cell: 6 (2 of them to the starting surface's bridging OH, NHₓ or F). Added atoms that lie beneath a neighbour, other than H on N, O or a halogen: 4. Atoms other than H, N, O, S and halogens that lie over 1.2 Å from the starting places that they best match: 2 Al (up to 4.7 Å; 2 lifted by over 1.5 Å, and at most 3.3). Still whole: 0 of the 8 HF. New bonds to the starting surface's terminal groups aren't counted, though those can take part. Formed, and still on the surface: 4 NH₃ (4 bonded to an atom of the surface).", "reaction_energies_eV (negative is downhill)": [{"reaction": "HF(g) → HF(surface, split or whole)", "mean_from_the_starting_surface": {"r²SCAN+rVV10": -1.83, "RPBE": -1.42, "rev-vdW-DF2": -1.67, "HSE06": -1.62}, "methods_on_its_sign": "they agree", "mean_from_6_to_8_in_the_cell": {"r²SCAN+rVV10": -1.89, "RPBE": -1.54, "rev-vdW-DF2": -1.7, "HSE06": -1.79}}], "taking_off_an_atom": {"about": "The energy to take one atom of the surface into the gas, alone or with ligands from within 5 Å. PET-MAD-S ranked up to 12 unlike atoms that have enough within that reach, mostly with only their own and the nearest others, and DFT relaxed what the easiest of those left behind. That had no further search, so each value is an upper bound on its reaction's energy in this cell. A lone atom was taken from a modified site. Bonds and moves are net changes, since a like atom can drop into the hole. Only these products were tried.", "from_this_surface": [{"leaves_as": "NH₃(g)", "its_unpaired_electrons_in_r²SCAN+rVV10": 0, "energy_eV": {"r²SCAN+rVV10": 1.11, "RPBE": 0.57, "rev-vdW-DF2": 0.99, "HSE06": 0.85}, "methods_on_the_sign": "they agree", "bonds_cut": {"Al–N": 1}, "its_ligands": "It had 3 of its 3 ligands already.", "atoms_tried": 2, "largest_move_of_the_rest_Å": 0.5}, {"leaves_as": "AlF₃(g)", "its_unpaired_electrons_in_r²SCAN+rVV10": 0, "energy_eV": {"r²SCAN+rVV10": 4.64, "RPBE": 2.85, "rev-vdW-DF2": 4.11, "HSE06": 3.83}, "methods_on_the_sign": "they agree", "bonds_cut": {"Al–N": 3}, "its_ligands": "It had 3 of its 3 ligands already.", "atoms_tried": 1, "largest_move_of_the_rest_Å": 3.06}]}, "the_modified_layer": {"about": "All in r²SCAN+rVV10, as means over each group. For the surface's own atoms, two numbers are the values before and after the modification. Bonds are judged by distance. A back bond joins two of the starting surface's atoms, other than H and terminal groups, and counts as broken once it's 25% longer or another atom has gone into it. ICOHP (more negative for a stronger covalent bond, and not a bond energy) and the bond order ICOBI come from our DFT code's own, still provisional projection, and compare only between bonds of the same elements. Bader's charges are left out where their basins are in doubt. Löwdin's depend on the projection, and show only trends.", "added_atoms": [{"atoms": "4 F, bonded to 1 Al", "height_over_those_Å": 1.5, "Bader_charge_e": -0.89, "Löwdin_charge_e": -0.57, "F–Al": {"length_Å": 1.739, "range_Å": [1.69, 1.79], "ICOHP_eV": -6.77, "ICOBI": 0.52}}, {"atoms": "4 F, bonded to 1 Al, with at least one of those over 0.6 Å above it", "height_over_those_Å": -0.81, "Bader_charge_e": -0.89, "Löwdin_charge_e": -0.59, "F–Al": {"length_Å": 1.773, "ICOHP_eV": -6.27, "ICOBI": 0.45}}, {"atoms": "8 H, bonded to 1 N", "height_over_those_Å": 0.69, "Bader_charge_e": 0.38, "Löwdin_charge_e": 0.32, "H–N": {"length_Å": 1.02, "ICOHP_eV": -8.88, "ICOBI": 0.85}}], "lowest_and_highest_added_atom_over_the_starting_top_Å": [-2.98, 2.83], "mean_distance_to_the_nearest_like_added_atom_Å": {"F": 2.71, "H": 2.52}, "the_surface's_atoms": [{"atoms": "2 Al, bonded to 1 F of the added atoms", "rise_Å": -0.02, "Bader_charge_e": [2.51, 2.54], "change_of_Löwdin_charge_e": 0.15, "back_bonds_an_atom": {"before": 3.0, "kept": 3.0}, "kept_back_bonds": {"to": "N", "length_Å": [1.898, 1.866], "ICOHP_eV": [-5.41, -5.56], "ICOBI": [0.58, 0.588]}}, {"atoms": "2 lifted Al, bonded to 3 F of the added atoms", "rise_Å": 3.27, "Bader_charge_e": [2.51, 2.6], "change_of_Löwdin_charge_e": 0.22, "back_bonds_an_atom": {"before": 3.0, "kept": 0.0, "broken": 3.0}}, {"atoms": "4 N, bonded to 1 H of the added atoms", "rise_Å": -0.05, "Bader_charge_e": [-2.5, -2.09], "change_of_Löwdin_charge_e": 0.08, "back_bonds_an_atom": {"before": 4.0, "kept": 3.0, "broken": 1.0}, "kept_back_bonds": {"to": "Al", "length_Å": [1.886, 1.884], "ICOHP_eV": [-5.67, -5.54], "ICOBI": [0.613, 0.577]}}, {"atoms": "4 lifted N, bonded to 1 H of the added atoms", "rise_Å": 2.5, "Bader_charge_e": [-1.55, -1.23], "change_of_Löwdin_charge_e": 0.23}], "broken_back_bonds_in_the_cell": 6}, "levels_eV": {"about": "The edges are the highest filled and lowest empty levels on the mesh, from the vacuum over the top face. The whole slab's are often states of its untreated back, so the upper half's take only levels with a third or more of their weight above about the starting slab's middle, and can jump by 1 eV or more as a level crosses that share. They are a thin slab's, which may be surface states, and aren't the bulk's ionisation energy or electron affinity.", "edges": {"r²SCAN+rVV10": {"before": {"whole_slab": [-5.29, -1.14], "upper_half": [-5.29, -1.14]}, "after": {"whole_slab": [-5.08, -0.89], "upper_half": [-5.23, -0.7]}}, "HSE06": {"before": {"whole_slab": [-5.93, -1.02], "upper_half": [-5.93, -1.02]}, "after": {"whole_slab": [-5.76, -0.82], "upper_half": [-5.86, -0.82]}}}, "rise_of_the_vacuum_level_over_the_held_atoms'_potential": {"r²SCAN+rVV10": -0.21, "RPBE": -0.19, "rev-vdW-DF2": -0.2, "HSE06": -0.18}}, "other_structures": {"others_that_r²SCAN+rVV10_relaxed_to_within_0.01_to_0.2_eV_a_cell": 0, "some_with_other_sites_or_bonds (which needn't be the next lowest)": [{"r²SCAN+rVV10_energy_above_this_one_eV_a_cell": 1.21, "added_atoms": "8 H bonded to 1 N; 7 F bonded to 1 Al; 1 F bonded to 2 Al. Broken bonds of the surface's own: 0."}]}, "structure": {"about": "Relaxed in r²SCAN+rVV10, in Cartesian Å, and without its 84 deepest atoms.", "cell": [[10.556, 0.0, 0.0], [-4.685, 8.773, 0.0], [0.0, 0.0, 34.0]], "added": ["H 1.22 3.59 18.87", "H -1.12 7.98 18.87", "H 6.52 6.55 18.44", "H 8.86 2.16 18.44", "F -0.97 4.64 18.21", "F 1.38 0.25 18.21", "F 0.47 5.09 16.11", "F 2.82 0.71 16.11", "F -4.21 8.30 15.90", "F -1.87 3.92 15.90", "F 8.23 0.94 15.12", "F 5.89 5.33 15.12", "H 6.14 0.28 13.07", "H 3.80 4.66 13.07", "H -0.11 8.22 13.05", "H 2.23 3.83 13.05"], "others": ["H -0.77 6.62 18.00", "H 1.57 2.23 17.99", "N 1.35 3.23 17.93", "N -0.99 7.62 17.93", "H -2.81 5.62 17.84", "H -0.47 1.23 17.84", "N 7.06 6.34 17.61", "N 9.40 1.95 17.61", "H 2.15 3.71 17.53", "H -0.19 8.09 17.53", "H 6.43 5.95 16.91", "H 8.77 1.56 16.91", "Al -2.70 8.09 16.81", "Al -0.36 3.70 16.81", "H -0.91 6.78 15.54", "H 1.44 2.40 15.53", "H 0.11 1.53 15.53", "H -2.23 5.92 15.53", "N 0.44 2.48 15.35", "N -1.91 6.87 15.35", "H 1.98 6.02 14.44", "H 4.32 1.63 14.44", "H 4.72 7.82 14.43", "H 7.06 3.43 14.43", "H 1.53 0.43 14.38", "H -0.81 4.82 14.38", "Al -2.17 7.29 13.54", "Al 0.17 2.91 13.54", "Al 8.05 1.47 13.52", "Al 5.71 5.86 13.52", "N 7.15 3.11 13.46", "N 4.81 7.50 13.46", "N 2.06 6.03 13.43", "N 4.40 1.64 13.43", "N 1.66 0.18 13.40", "N -0.68 4.57 13.40", "Al 3.11 7.27 12.65", "Al 5.46 2.89 12.65", "N 9.67 1.66 12.62", "N 7.32 6.05 12.62", "Al 0.45 5.85 12.61", "Al 2.79 1.46 12.61", "Al 0.00 0.01 12.59", "Al -2.35 4.40 12.59", "N -0.58 7.44 12.57", "N 1.77 3.06 12.57", "N 7.04 0.24 12.56", "N 4.69 4.62 12.56", "N 3.41 6.80 10.82", "N 5.76 2.41 10.82", "Al -3.51 6.58 10.82", "Al -1.17 2.19 10.82", "N 6.15 8.25 10.81", "N 8.49 3.86 10.81", "N 3.02 0.94 10.80", "N 0.67 5.33 10.80", "Al 6.65 0.74 10.79", "Al 4.30 5.13 10.79", "Al -0.79 8.05 10.79", "Al 1.56 3.66 10.79"]}, "run_times": ["r²SCAN+rVV10 relaxation of the starting surface in our DFT code, with other functionals' single points (144 atoms): 499 s on 16 vCPUs (AMD EPYC).", "r²SCAN+rVV10 relaxations of a gas in our DFT code, with other functionals' single points, 3 runs (2 to 4 atoms): 56 to 1,851 s each on 8 vCPUs (AMD EPYC).", "relaxations with the treatment undone, on the learned potential PET-MAD-S (1.6): 55 s on 16 vCPUs (AMD EPYC 9755).", "HSE06 single points in our DFT code, from r²SCAN+rVV10's states (144 atoms): 369 s on 32 vCPUs (Intel Xeon).", "basin hopping on the learned potentials PET-MAD-XS and PET-MAD-S (1.6), 4 runs (160 atoms): 8,419 to 14,026 s each on 16 vCPUs (AMD EPYC, Intel Xeon).", "random changes to structures, with no calculation: 11 s on 4 vCPUs (AMD EPYC).", "relaxations with a learned potential, and not DFT, 6 runs (160 atoms): 1 to 19 s each on one shared H100.", "r²SCAN+rVV10 relaxations of a coverage's candidates in our DFT code, with other functionals' single points (160 atoms): 1,772 s on 16 vCPUs (AMD EPYC).", "r²SCAN+rVV10 relaxations of the surfaces that products leave behind, in our DFT code, with other functionals' single points, 2 runs (156 atoms): 378 to 1,042 s each on 16 vCPUs (AMD EPYC, AMD EPYC 9755).", "HSE06 single points in our DFT code, from r²SCAN+rVV10's states (160 atoms): 68 s on one H100."]}